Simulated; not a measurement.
{"material": "amorphous Al₀.₈Ti₀.₂O₁.₆ on monolayer MoSe₂", "family": "amorphous insulators on monolayer channels", "design": {"channel": "MoSe2", "host": "Al", "guest": "Ti", "share": 0.2, "nitrogen": 0}, "what": "one cell of amorphous Al₀.₈Ti₀.₂O₁.₆", "formula": "Al36Ti9O72", "method": "Quenched from the melt with the learned potential PET-MAD, which also gave the vibrations, and relaxed with its cell in r²SCAN (our DFT code). The gap with vibrations is from one snapshot, so its difference from the gap at rest is noisy. A gap is at Γ. It passes over one filled level for every 20 anions, and up to as many empty ones that are spread over fewer than ten atoms. Our DFT code is version 0.2.0, and VASP is version 6.6.1, in our patched build r10. PET-MAD gives forces in two ways, as the gradient of its energy and by a quicker direct prediction, which needn't agree with it. This cell was quenched with the gradient, and the glasses in the method's own check against measurements with the direct forces. The optical permittivity is from r²SCAN in VASP.", "check_against_measurements": {"summary": "This method failed its check, against 20 barriers for holes by photoemission on MoS₂ and WS₂ of one or more layers. A change of insulator was 1.31 eV off (root mean square), where 0.5 was allowed and predicting no change gives 1.28. The values were 1.0 eV off, and the worst, one each of TiO₂ and ZnO, 2.5 eV. Three changes of channel on silica were 0.95 eV off, against 0.57. Six conduction edges by internal photoemission were from 0.4 eV too low to 1.4 eV too high. These figures are from before hydrogen was tethered to the anions in the melt. The channel's gap, which the barrier for electrons subtracts, is unchecked, as are the density, the permittivity and the bonds.", "properties": {}}, "caveats": ["By our own rule, a cell is partly crystallised if its cations' strongest Bragg peak is over half a perfect crystal's. Glassy ones have 0.15 to 0.4 of it, and some lie between.", "The hybrid's gaps of these glasses can miss those of real films by about 2 eV either way. Silica's is 9.9 eV against a measured 8.9 (Afanas'ev and Stesmans, 2000)."], "quench_ps": 13.8, "partly_crystallised": false, "density_g_cm3": 3.008, "optical_permittivity_zz": 2.952, "gap_ev": {"r2scan": 3.745, "hse06": 5.098, "dielectric_dependent_pbe0": 6.822, "dielectric_dependent_pbe0_with_vibrations": 6.584}, "cations": {"Al": {"anions_around": 4.444, "median_bond_angstrom": 1.8}, "Ti": {"anions_around": 5.222, "median_bond_angstrom": 1.914}}, "largest_force_left_ev_angstrom": 0.045, "structure_from_learned_potential": {"lattice_angstrom": [[11.221, 0.0, 0.0], [0.0, 11.221, 0.0], [0.0, 0.0, 11.221]], "sites_fractional": [["O", 0.8893, 0.6587, 0.7464], ["Al", 0.222, 0.4349, 0.9391], ["O", 0.4841, 0.1501, 0.9182], ["O", 0.3038, 0.7023, 0.6653], ["Al", 0.7955, 0.1387, 0.1024], ["O", 0.9619, 0.9178, 0.8168], ["Al", 0.7166, 0.4006, 0.7755], ["O", 0.1323, 0.7226, 0.8959], ["O", 0.8872, 0.3471, 0.5209], ["Al", 0.9782, 0.9807, 0.9602], ["O", 0.4058, 0.3342, 0.7254], ["O", 0.7803, 0.7901, 0.3046], ["O", 0.207, 0.7492, 0.4323], ["O", 0.7211, 0.1643, 0.4795], ["O", 0.8406, 0.981, 0.0464], ["O", 0.0886, 0.9254, 0.2958], ["O", 0.2727, 0.8699, 0.1879], ["O", 0.4981, 0.2404, 0.5322], ["Al", 0.5972, 0.1191, 0.5675], ["Al", 0.9382, 0.2847, 0.6578], ["O", 0.4156, 0.6741, 0.1853], ["O", 0.6221, 0.6105, 0.318], ["O", 0.6485, 0.1559, 0.1425], ["O", 0.88, 0.5274, 0.3374], ["O", 0.1376, 0.4863, 0.3382], ["Al", 0.9909, 0.4424, 0.4175], ["Ti", 0.4436, 0.82, 0.1067], ["O", 0.6264, 0.8358, 0.1077], ["Al", 0.3571, 0.3304, 0.1999], ["Al", 0.0228, 0.9759, 0.4249], ["O", 0.601, 0.7624, 0.738], ["Al", 0.9219, 0.2625, 0.9303], ["O", 0.6403, 0.9692, 0.8803], ["Al", 0.7365, 0.3212, 0.4872], ["Al", 0.4011, 0.1006, 0.039], ["O", 0.4529, 0.0699, 0.3766], ["O", 0.0393, 0.5052, 0.5646], ["Al", 0.1753, 0.7933, 0.2884], ["O", 0.0519, 0.133, 0.4239], ["Ti", 0.8027, 0.6631, 0.3941], ["O", 0.0221, 0.1325, 0.9462], ["O", 0.2415, 0.5685, 0.0434], ["O", 0.3331, 0.9206, 0.5373], ["Al", 0.6412, 0.9285, 0.7179], ["O", 0.5746, 0.9612, 0.5671], ["Al", 0.3724, 0.1863, 0.4482], ["O", 0.4637, 0.4465, 0.1688], ["Al", 0.1871, 0.6626, 0.7662], ["O", 0.5077, 0.5312, 0.6093], ["Al", 0.537, 0.0899, 0.2332], ["Al", 0.1684, 0.9915, 0.1525], ["O", 0.8673, 0.341, 0.7883], ["O", 0.261, 0.1564, 0.5448], ["O", 0.9618, 0.129, 0.6559], ["O", 0.186, 0.5051, 0.7904], ["Al", 0.1609, 0.4348, 0.6517], ["Al", 0.478, 0.6784, 0.3402], ["O", 0.794, 0.8912, 0.685], ["O", 0.6147, 0.3146, 0.8561], ["O", 0.7612, 0.7661, 0.9198], ["O", 0.28, 0.2741, 0.93], ["O", 0.9391, 0.7264, 0.4661], ["Al", 0.2741, 0.4567, 0.4067], ["Ti", 0.8875, 0.4226, 0.1804], ["O", 0.999, 0.5025, 0.1129], ["O", 0.1301, 0.6845, 0.1897], ["O", 0.7486, 0.6253, 0.5459], ["Ti", 0.2142, 0.8265, 0.5692], ["O", 0.6627, 0.3704, 0.3608], ["O", 0.8767, 0.9759, 0.4778], ["Al", 0.716, 0.8975, 0.9968], ["Al", 0.4164, 0.5658, 0.057], ["Al", 0.0046, 0.1846, 0.2837], ["O", 0.11, 0.1405, 0.1788], ["O", 0.6595, 0.0017, 0.3098], ["O", 0.2798, 0.4731, 0.5616], ["O", 0.3946, 0.4585, 0.938], ["O", 0.3346, 0.3188, 0.3575], ["O", 0.0959, 0.2954, 0.6453], ["Al", 0.6268, 0.6335, 0.6438], ["Al", 0.4709, 0.9014, 0.4622], ["Al", 0.6527, 0.8573, 0.2581], ["Ti", 0.4437, 0.3145, 0.8737], ["O", 0.6706, 0.364, 0.6259], ["O", 0.4835, 0.7335, 0.5003], ["O", 0.3794, 0.5687, 0.3946], ["Ti", 0.1527, 0.2184, 0.0236], ["O", 0.0831, 0.9537, 0.574], ["O", 0.3401, 0.8026, 0.985], ["O", 0.9729, 0.333, 0.3027], ["O", 0.2175, 0.3673, 0.1338], ["O", 0.4677, 0.9871, 0.1233], ["O", 0.8894, 0.2784, 0.0911], ["O", 0.672, 0.5516, 0.7859], ["Al", 0.6414, 0.1406, 0.8701], ["Al", 0.1131, 0.1468, 0.5727], ["Al", 0.9238, 0.9769, 0.6466], ["Al", 0.6317, 0.6778, 0.8766], ["O", 0.8686, 0.1106, 0.2585], ["O", 0.0723, 0.3464, 0.944], ["O", 0.5047, 0.8353, 0.3125], ["O", 0.6451, 0.1055, 0.7142], ["O", 0.4193, 0.1964, 0.1648], ["O", 0.5259, 0.6577, 0.9865], ["O", 0.0848, 0.9014, 0.0474], ["Al", 0.8586, 0.7987, 0.8004], ["Al", 0.784, 0.0584, 0.3808], ["O", 0.2495, 0.0704, 0.0319], ["O", 0.7345, 0.4716, 0.1372], ["Al", 0.1432, 0.5226, 0.1738], ["Ti", 0.6172, 0.4658, 0.243], ["Al", 0.5095, 0.3733, 0.618], ["Al", 0.3844, 0.6147, 0.5548], ["Ti", 0.189, 0.7579, 0.0368], ["Ti", 0.9585, 0.6474, 0.6042], ["O", 0.089, 0.728, 0.6597], ["O", 0.7846, 0.1709, 0.9351]]}, "structure_after_r2scan": {"lattice_angstrom": [[11.185, 0.04, -0.043], [0.04, 11.465, 0.221], [-0.043, 0.221, 11.0]], "sites_fractional": [["O", 0.8969, 0.6648, 0.7518], ["Al", 0.2203, 0.4306, 0.956], ["O", 0.4882, 0.1568, 0.9223], ["O", 0.3073, 0.6931, 0.6732], ["Al", 0.7864, 0.1441, 0.1002], ["O", 0.964, 0.9167, 0.8189], ["Al", 0.726, 0.4076, 0.7614], ["O", 0.1348, 0.7321, 0.8886], ["O", 0.8925, 0.3316, 0.5054], ["Al", 0.9706, 0.9788, 0.962], ["O", 0.381, 0.3361, 0.7286], ["O", 0.7761, 0.788, 0.299], ["O", 0.2046, 0.7461, 0.4343], ["O", 0.7176, 0.1613, 0.4745], ["O", 0.8316, 0.9838, 0.0462], ["O", 0.0829, 0.9256, 0.2953], ["O", 0.2692, 0.8703, 0.1978], ["O", 0.5007, 0.2519, 0.5506], ["Al", 0.5809, 0.1113, 0.5438], ["Al", 0.9412, 0.2774, 0.6498], ["O", 0.4236, 0.6815, 0.1833], ["O", 0.6276, 0.6026, 0.3181], ["O", 0.6447, 0.1711, 0.1487], ["O", 0.8784, 0.5232, 0.327], ["O", 0.1342, 0.4949, 0.3385], ["Al", 0.9889, 0.4391, 0.4126], ["Ti", 0.4291, 0.8387, 0.1235], ["O", 0.6117, 0.8415, 0.1105], ["Al", 0.3558, 0.3423, 0.2007], ["Al", 0.026, 0.9791, 0.4266], ["O", 0.6108, 0.7606, 0.738], ["Al", 0.914, 0.2592, 0.9244], ["O", 0.6381, 0.966, 0.878], ["Al", 0.7372, 0.3138, 0.4774], ["Al", 0.3964, 0.1135, 0.045], ["O", 0.4785, 0.1102, 0.3943], ["O", 0.0251, 0.4965, 0.5697], ["Al", 0.1623, 0.7917, 0.2909], ["O", 0.058, 0.1317, 0.4214], ["Ti", 0.8064, 0.659, 0.3862], ["O", 0.0117, 0.1281, 0.9387], ["O", 0.2461, 0.5854, 0.043], ["O", 0.3425, 0.8994, 0.5411], ["Al", 0.6438, 0.926, 0.7147], ["O", 0.5824, 0.9499, 0.5608], ["Al", 0.3774, 0.21, 0.4595], ["O", 0.464, 0.4551, 0.1733], ["Al", 0.1849, 0.6531, 0.769], ["O", 0.5088, 0.5191, 0.6334], ["Al", 0.5383, 0.1047, 0.2424], ["Al", 0.1642, 0.9899, 0.1548], ["O", 0.8713, 0.3367, 0.7799], ["O", 0.2678, 0.1496, 0.5457], ["O", 0.9705, 0.1247, 0.6549], ["O", 0.1764, 0.5003, 0.8013], ["Al", 0.1541, 0.4323, 0.6602], ["Al", 0.4855, 0.6685, 0.3382], ["O", 0.7975, 0.8937, 0.686], ["O", 0.5965, 0.3289, 0.8108], ["O", 0.7653, 0.7665, 0.9279], ["O", 0.2801, 0.2678, 0.9431], ["O", 0.9464, 0.7155, 0.4532], ["Al", 0.2712, 0.4687, 0.4109], ["Ti", 0.8897, 0.425, 0.1676], ["O", 0.0013, 0.5074, 0.0995], ["O", 0.1231, 0.6907, 0.186], ["O", 0.7574, 0.6276, 0.546], ["Ti", 0.2128, 0.8171, 0.5724], ["O", 0.6754, 0.3631, 0.3396], ["O", 0.8799, 0.9778, 0.4779], ["Al", 0.7113, 0.8928, 0.9996], ["Al", 0.4187, 0.5721, 0.0536], ["Al", 0.0025, 0.1888, 0.2807], ["O", 0.1061, 0.1391, 0.175], ["O", 0.6594, 0.0012, 0.3081], ["O", 0.2687, 0.4808, 0.5678], ["O", 0.3864, 0.4547, 0.9457], ["O", 0.3308, 0.3342, 0.3622], ["O", 0.1001, 0.2923, 0.6425], ["Al", 0.6235, 0.6359, 0.637], ["Al", 0.4825, 0.8603, 0.4905], ["Al", 0.6476, 0.8614, 0.2624], ["Ti", 0.4339, 0.3176, 0.8749], ["O", 0.6861, 0.3755, 0.61], ["O", 0.5087, 0.7077, 0.5225], ["O", 0.3793, 0.5764, 0.4045], ["Ti", 0.1438, 0.205, 0.0151], ["O", 0.0858, 0.9434, 0.5758], ["O", 0.3433, 0.8137, 0.9898], ["O", 0.9828, 0.3366, 0.2912], ["O", 0.2187, 0.3886, 0.1297], ["O", 0.4611, 0.0014, 0.1424], ["O", 0.8817, 0.2802, 0.0832], ["O", 0.6908, 0.5539, 0.7823], ["Al", 0.6336, 0.128, 0.8573], ["Al", 0.1198, 0.1498, 0.5721], ["Al", 0.9294, 0.9754, 0.6494], ["Al", 0.6446, 0.6707, 0.8753], ["O", 0.8676, 0.1154, 0.2561], ["O", 0.0695, 0.3357, 0.9435], ["O", 0.5057, 0.8267, 0.3311], ["O", 0.6305, 0.0977, 0.7011], ["O", 0.4112, 0.2081, 0.1681], ["O", 0.5369, 0.6368, 0.9776], ["O", 0.0826, 0.9034, 0.0487], ["Al", 0.8616, 0.799, 0.8041], ["Al", 0.7829, 0.0589, 0.3798], ["O", 0.2489, 0.0647, 0.0329], ["O", 0.7392, 0.4799, 0.1189], ["Al", 0.1407, 0.5334, 0.1718], ["Ti", 0.6249, 0.4689, 0.231], ["Al", 0.5241, 0.3637, 0.6522], ["Al", 0.3862, 0.5991, 0.5719], ["Ti", 0.1896, 0.7623, 0.0315], ["Ti", 0.9508, 0.6409, 0.6025], ["O", 0.0913, 0.7122, 0.6515], ["O", 0.7692, 0.1765, 0.9278]]}, "run_times": ["r²SCAN and HSE06 on the channel in our DFT code, 2 runs (3 to 12 atoms): 10 to 58 s each on 16 vCPUs (AMD EPYC).", "melt and quench of the film with PET-MAD, 16 runs (155 atoms): 1,010 to 2,825 s each on 4 vCPUs (AMD EPYC, Intel Xeon).", "relaxation of the sheet on the film with PET-MAD and D3, 16 runs (191 atoms): 685 to 983 s each on 4 vCPUs (AMD EPYC).", "r²SCAN+rVV10 relaxation of the stack in our DFT code, 16 runs (191 atoms): 87 to 249 s each on 16 vCPUs (AMD EPYC, Intel Xeon).", "melt, quench and vibrations of the glass with PET-MAD, on its energy's gradient, 6 runs (117 atoms): 2,584 to 2,956 s each on 4 vCPUs (Intel Xeon).", "r²SCAN relaxation of the glass in our DFT code, 6 runs (117 atoms): 108 to 408 s each on 16 vCPUs (AMD EPYC, Intel Xeon).", "levels of the glass in our DFT code, once with HSE06 and twice with dielectric-dependent PBE0, 6 runs (117 atoms): 160 to 321 s each on 16 vCPUs (AMD EPYC, Intel Xeon)."]}